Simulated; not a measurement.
{"formula": "MnIn2GeO6", "space_group": "R3", "property": "altermagnetism and spin splitting", "method": {"name": "r²SCAN+U (U = 1.7 eV on Mn)", "program": "dft", "known_error": "Its classing of a given order agreed with a second analysis for all 137 antiferromagnets in our tests, so it is as sure as the calculated order and structure."}, "notes": ["These values belong to the calculated collinear order, which may well not be the real one, and another order would have others.", "The remaining notes are on the crystal's structure and ground state.", "In our tests on oxides of divalent Mn or Ni, the gap in r²SCAN with a U was mostly too narrow, by up to 1.8 eV.", "r²SCAN+U can choose the wrong magnetic order, or give one to a crystal that really has none."], "values": {"is_altermagnet": false, "largest_spin_moment_within_a_sphere_μB": 4.15}, "structure": {"cell": {"a": 5.315, "c": 14.107}, "sites": [["Mn", "3a", 0, 0, 0], ["In", "3a", 0, 0, 0.2184], ["In", "3a", 0, 0, 0.7261], ["Ge", "3a", 0, 0, 0.5157], ["O", "9b", 0.0096, 0.7248, 0.6057], ["O", "9b", 0.0446, 0.3425, 0.1154]], "relaxed_in": "r²SCAN+U (U = 1.7 eV on Mn)", "starting_structure": "a calculated one from the Alexandria database"}, "ground_state": {"method": "r²SCAN+U", "program": "dft", "energy_above_hull_meV_per_atom": 37, "magnetic_order": "antiferromagnetic"}, "notes_on_the_results": {"notes": ["In the calculated order, spins are opposed in 2/3 of the Mn–Mn pairs at 5.32 Å and in 2/3 at 5.62 Å. The real crystal's pattern can be another.", "It isn't an altermagnet, since a translation takes one spin's atoms to the other's, which makes the two spins' bands the same at every k-point. None of the orders that were searched is one."]}}